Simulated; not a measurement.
{"conductor": "Mo (bcc)", "boundary": "Σ5 (310)[001] symmetric tilt boundary", "disorientation_deg": 36.9, "guest": "Cu", "series": ["The resistance that guests add to the Σ5 (310)[001] symmetric tilt boundary of Mo (bcc)", "The resistance that Cu adds to conductors' grain boundaries"], "method": "Landauer transmission at zero bias between two semi-infinite perfect crystals, from plane-wave PAW DFT in our DFT code, in r²SCAN, PBEsol and LAK (the meta-GGA of Lebeda, Aschebrock and Kümmel), all on one structure. The junction's potential comes from a slab of 49 atoms, with about 15 Å or more of each crystal, k-points that span 38 Å or more, a Gaussian smearing of 0.1 eV and no search for lower electronic states. Each crystal's potential comes from a bulk run of its own. The plane waves fade out smoothly around 450 eV in r²SCAN, 360 eV in PBEsol and 570 eV in LAK. The conductance per area, G, is averaged over the electrons' energies at 300 K, with the atoms at rest, and is summed over 1,713 inequivalent k-points in r²SCAN, which the program refined. With G₁ and G₂ the perfect crystals' ballistic conductances, the specific resistance is 1/G − (1/G₁ + 1/G₂)/2, a formula that takes the arriving electrons' directions to be randomised. 1 fΩ m² is 10⁻¹⁵ Ω m². Those sizes and methods are of the cell with 6.37 guests per nm². The clean boundary has the same cutoffs, in its own repeat.", "structure_found_by": "The clean boundary is flat, ordered and at 0 K. 1,734 trials on interatomic potentials, ranked by the learned potential PET-MAD, proposed its forms. r²SCAN relaxed the best in a periodic bicrystal, whose boundaries are about 13 Å apart, and this is the lowest that ended soundly, or the simplest that ties with it. It was then set between two perfect crystals at r²SCAN's lattice, which were held at the offset of that bicrystal's grains, and r²SCAN relaxed the 19 Å between them again, in a slab with about 7 Å or more of each. At 1.27 guests per nm², a learned potential proposed the guest's sites, r²SCAN relaxed 6 of them, and the lowest sound one was taken. Each denser cell starts from that site in a smaller repeat, with no new search, so it needn't be the lowest form at its coverage, and whether it would form wasn't calculated. Every cell was relaxed as a bicrystal with guests at one of its two boundaries, whose grains could part and slide, and then between perfect crystals as the clean one was. The guests are an ordered array, and not a random one. The dilute guest had no moment over 0.1 μB, so no cell has spin.", "tests": "On 15 ordered grain boundaries in 11 conductors, 25 Å of each crystal in the slab changed the resistance by at most 0.5%. Relaxing a region about 10 Å thicker around each of those boundaries changed its resistance by at most 2%. As a second code, SIESTA with TBtrans repeated 200 of our smaller ordered boundaries in PBEsol, on the same structures and by the same formula. Of those, 95 had a guest, and 183 were drawn at random. It gave no result on 2 more. Our DFT code's whole resistance differed from SIESTA's by a median 1.3%, and by at most 20%. In seven null tests, in which the guest was the host's own atom in a shaken supercell, the resistance came within 1.5% of the clean boundary's, and our margin for a real change is twice that. Without the refined run, what the guests add in the main method moved by a median 0.2% of the clean boundary's resistance, and by at most 3%, in 51 cells of 19 cases. A null test at copper's coherent twin was then 3.6% off, so without that run the margin is 7% at a boundary that reflects under a tenth.", "lab_check": "We found no usable measurement of what a known amount of an impurity adds to a boundary's resistance. On elemental metals' clean boundaries this method missed its lab check, as in earlier studies, since real polycrystals resisted up to several times as much.", "the_dilute_site": {"about": "In r²SCAN, PBEsol and RPBE, on r²SCAN's structures, scaled to each method's lattice, at a fixed length and at 0 K. A negative energy favours the boundary over the guest's lowest site in the bulk. In 20 tests, twice the area moved such an energy by about 0.04 eV on average (3 to 6% of the mean size), and by 0.2 eV at most. The lab check above isn't of these energies.", "sort": "in place of Mo", "distance_from_the_boundary's_plane_A": 1.32, "segregation_energy_eV": {"r²SCAN": -0.54, "PBEsol": -0.49, "RPBE": -0.47}}, "by_coverage": [{"guests_per_nm2": 1.27, "guests'_spacing_along_their_rows_and_between_those_A": [9.3, 8.4], "doubts": ["Some of these results are doubtful; see the notes after them."], "results": {"r²SCAN": {"specific_resistance_fOhm_m2": 0.802, "conductance_per_fOhm_m2": 0.6182, "perfect_crystal's_ballistic_conductance_per_fOhm_m2": 1.23, "percent_of_channels_reflected": 49.6, "program's_estimate_of_the_k_sum's_error_in_the_conductance_percent": 0.8}, "PBEsol": {"specific_resistance_fOhm_m2": 0.766, "conductance_per_fOhm_m2": 0.6425, "perfect_crystal's_ballistic_conductance_per_fOhm_m2": 1.27, "percent_of_channels_reflected": 49.2, "program's_estimate_of_the_k_sum's_error_in_the_conductance_percent": 0.8}, "LAK": {"specific_resistance_fOhm_m2": 0.846, "conductance_per_fOhm_m2": 0.591, "perfect_crystal's_ballistic_conductance_per_fOhm_m2": 1.18, "percent_of_channels_reflected": 50.0, "program's_estimate_of_the_k_sum's_error_in_the_conductance_percent": 0.7}}, "clean_boundary's_specific_resistance_fOhm_m2": {"r²SCAN": 0.668, "PBEsol": 0.638, "LAK": 0.703}, "added_resistance_fOhm_m2": {"r²SCAN": 0.134, "PBEsol": 0.128, "LAK": 0.143}, "added_as_percent_of_the_clean": {"r²SCAN": 20, "PBEsol": 20, "LAK": 20}, "agreement": "All 3 methods with a value have it raise the resistance, by 20%.", "in_r²SCAN": {"guest's_neighbours_within_1.25_times_its_shortest_bonds_A": {"Mo": [2.54, 2.58, 2.63, 2.68, 2.69, 2.73, 2.91, 2.94, 2.95, 2.98]}, "widening_over_the_clean_boundary_A": -0.04, "grains'_slide_from_the_start_A": 0.07, "largest_change_in_a_distance_under_3.5_A_from_the_start_A": 0.03, "guest's_Bader_charge_e": -0.47}, "notes_on_the_results": {"doubts": ["In r²SCAN and PBEsol and LAK this cell or the clean one lacks the second, refined self-consistent run, so their difference is less sure."]}}, {"guests_per_nm2": 3.19, "guests'_spacing_along_their_rows_and_between_those_A": [5.2, 6.0], "doubts": ["Some of these results are doubtful; see the notes after them."], "results": {"r²SCAN": {"specific_resistance_fOhm_m2": 0.884, "conductance_per_fOhm_m2": 0.5886, "perfect_crystal's_ballistic_conductance_per_fOhm_m2": 1.23, "percent_of_channels_reflected": 52.0, "program's_estimate_of_the_k_sum's_error_in_the_conductance_percent": 0.8}, "PBEsol": {"specific_resistance_fOhm_m2": 0.851, "conductance_per_fOhm_m2": 0.6094, "perfect_crystal's_ballistic_conductance_per_fOhm_m2": 1.27, "percent_of_channels_reflected": 51.9, "program's_estimate_of_the_k_sum's_error_in_the_conductance_percent": 0.8}, "LAK": {"specific_resistance_fOhm_m2": 0.926, "conductance_per_fOhm_m2": 0.5648, "perfect_crystal's_ballistic_conductance_per_fOhm_m2": 1.18, "percent_of_channels_reflected": 52.3, "program's_estimate_of_the_k_sum's_error_in_the_conductance_percent": 0.8}}, "clean_boundary's_specific_resistance_fOhm_m2": {"r²SCAN": 0.668, "PBEsol": 0.638, "LAK": 0.703}, "added_resistance_fOhm_m2": {"r²SCAN": 0.216, "PBEsol": 0.213, "LAK": 0.222}, "added_as_percent_of_the_clean": {"r²SCAN": 32, "PBEsol": 33, "LAK": 32}, "agreement": "All 3 methods with a value have it raise the resistance, by 32% to 33%.", "in_r²SCAN": {"guest's_neighbours_within_1.25_times_its_shortest_bonds_A": {"Mo": [2.5, 2.52, 2.59, 2.64, 2.67, 2.67, 2.79, 2.79, 2.83, 2.91]}, "widening_over_the_clean_boundary_A": -0.13, "grains'_slide_from_the_start_A": 0.49, "largest_change_in_a_distance_under_3.5_A_from_the_start_A": 0.32, "guest's_Bader_charge_e": -0.57}, "notes_on_the_results": {"doubts": ["From its start at the searched site the grains slid by 0.5 Å, and neighbours' distances changed by up to 0.3 Å. So the boundary has changed its form, and the added resistance includes that.", "In r²SCAN and PBEsol and LAK this cell or the clean one lacks the second, refined self-consistent run, so their difference is less sure."]}}, {"guests_per_nm2": 6.37, "guests'_spacing_along_their_rows_and_between_those_A": [3.2, 5.0], "doubts": ["Some of these results are doubtful; see the notes after them."], "results": {"r²SCAN": {"specific_resistance_fOhm_m2": 0.964, "conductance_per_fOhm_m2": 0.5622, "perfect_crystal's_ballistic_conductance_per_fOhm_m2": 1.23, "percent_of_channels_reflected": 54.2, "program's_estimate_of_the_k_sum's_error_in_the_conductance_percent": 0.7}, "PBEsol": {"specific_resistance_fOhm_m2": 0.904, "conductance_per_fOhm_m2": 0.5902, "perfect_crystal's_ballistic_conductance_per_fOhm_m2": 1.26, "percent_of_channels_reflected": 53.3, "program's_estimate_of_the_k_sum's_error_in_the_conductance_percent": 0.7}, "LAK": {"specific_resistance_fOhm_m2": 1.04, "conductance_per_fOhm_m2": 0.5306, "perfect_crystal's_ballistic_conductance_per_fOhm_m2": 1.19, "percent_of_channels_reflected": 55.2, "program's_estimate_of_the_k_sum's_error_in_the_conductance_percent": 0.7}}, "clean_boundary's_specific_resistance_fOhm_m2": {"r²SCAN": 0.668, "PBEsol": 0.638, "LAK": 0.703}, "added_resistance_fOhm_m2": {"r²SCAN": 0.296, "PBEsol": 0.266, "LAK": 0.338}, "added_as_percent_of_the_clean": {"r²SCAN": 44, "PBEsol": 42, "LAK": 48}, "agreement": "All 3 methods with a value have it raise the resistance, by 42% to 48%.", "in_r²SCAN": {"guest's_neighbours_within_1.25_times_its_shortest_bonds_A": {"Mo": [2.51, 2.51, 2.52, 2.52, 2.54, 2.54, 2.58, 2.58, 2.94]}, "widening_over_the_clean_boundary_A": -0.43, "grains'_slide_from_the_start_A": 1.2, "largest_change_in_a_distance_under_3.5_A_from_the_start_A": 1.22, "guest's_Bader_charge_e": -0.69}, "notes_on_the_results": {"doubts": ["From its start at the searched site the grains slid by 1.2 Å, and neighbours' distances changed by up to 1.2 Å. So the boundary has changed its form, and the added resistance includes that.", "In r²SCAN and PBEsol and LAK this cell or the clean one lacks the second, refined self-consistent run, so their difference is less sure."]}}], "the_boundary": {"about": "In r²SCAN, for the clean boundary in the periodic bicrystal. A bond joins atoms within 3.8 Å. An atom is disturbed if its neighbours lie, as a root mean square, over a tenth of the shortest bond from their places in either grain.", "lattice_constants_A": [3.151, 3.151, 3.151], "energy_J_m2": 1.835, "excess_volume_A3_per_A2": 0.24, "repeat's_area_A2": 15.7, "the_boundary's_plane_is": "no mirror or glide plane", "disturbed_atoms_per_nm2": 31.9, "net_bonds_missing_per_nm2": 12.7, "shortest_distances_A": {"bicrystal": {"Mo–Mo": 2.53}, "bulk": {"Mo–Mo": 2.73}}}, "structure_at_6.37_guests_per_nm2": {"guest's_place_among_the_atoms_between_counted_from_0": 7, "repeat_in_the_plane_A": [[3.1508, 0.0, 0.0], [1.5754, 4.9818, 0.0]], "lower_crystal": {"fills_the_heights_below_A": 3.614, "vectors_A": [[3.1508, 0.0, 0.0], [-1.5754, 4.9818, 0.0], [-1.5754, 1.9927, 0.9964]], "atoms_A": [["Mo", 1.251, 3.521, 7.101]]}, "atoms_between_A": [["Mo", 1.251, 2.525, 4.108], ["Mo", 2.826, 4.517, 5.12], ["Mo", 2.826, 1.522, 6.107], ["Mo", 1.25, 3.507, 7.089], ["Mo", 1.25, 0.544, 8.118], ["Mo", 2.825, 2.493, 9.097], ["Mo", 4.399, 4.556, 9.998], ["Cu", 2.823, 3.304, 11.502], ["Mo", 1.247, 1.262, 11.48], ["Mo", 4.397, 4.564, 13.005], ["Mo", 2.82, 2.498, 13.907], ["Mo", 1.244, 0.55, 14.883], ["Mo", 1.244, 3.514, 15.91], ["Mo", 2.819, 1.528, 16.89], ["Mo", 2.818, 4.522, 17.88], ["Mo", 1.242, 2.526, 18.887], ["Mo", 2.817, 0.529, 19.885], ["Mo", 2.816, 3.519, 20.874], ["Mo", 1.241, 1.527, 21.877]], "upper_crystal": {"fills_the_heights_above_A": 22.375, "vectors_A": [[-3.1508, 0.0, 0.0], [1.5754, -4.9818, 0.0], [1.5754, -1.9927, 0.9964]], "atoms_A": [["Mo", 1.24, 2.522, 18.888]]}}, "run_times": ["r²SCAN relaxation between two leads, in our DFT code, 2 runs (33 atoms): 31 to 72 s each on 16 vCPUs (AMD EPYC).", "r²SCAN relaxation of a bicrystal and its third vector, in our DFT code (130 atoms): 98 s on 32 vCPUs (AMD EPYC).", "r²SCAN relaxation of a bicrystal and its third vector, in our DFT code (130 atoms): 11 s on one H200.", "r²SCAN relaxation between two leads, in our DFT code, 2 runs (66 to 165 atoms): 241 to 558 s each on 32 vCPUs (AMD EPYC, Intel Xeon).", "r²SCAN transmission in our DFT code, 2 runs (98 to 245 atoms): 97 to 310 s each on one H100.", "PBEsol transmission in our DFT code, 2 runs (98 to 245 atoms): 77 to 289 s each on one H100.", "LAK transmission in our DFT code, 2 runs (98 to 245 atoms): 123 to 420 s each on one H100.", "r²SCAN transmission in our DFT code, 2 runs (49 atoms): 608 to 1,311 s each on 16 vCPUs (AMD EPYC, Intel Xeon).", "PBEsol transmission in our DFT code, 2 runs (49 atoms): 1,325 to 1,672 s each on 16 vCPUs (AMD EPYC, Intel Xeon).", "LAK transmission in our DFT code, 2 runs (49 atoms): 961 to 1,128 s each on 16 vCPUs (AMD EPYC, Intel Xeon).", "r²SCAN relaxation of a bicrystal and its third vector, in our DFT code, 4 runs (26 to 52 atoms): 18 to 129 s each on 16 vCPUs (AMD EPYC)."]}